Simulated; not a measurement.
{"material": "β-In₀.₂₅Ga₁.₇₅O₃/β-Ga₂O₃ on β-Al₀.₇₅In₀.₂₅GaO₃(010)", "family": "junctions of β-Ga₂O₃'s alloys", "design": {"substrate": "beta-Al0.75In0.25GaO3", "face": "010", "first": "beta-In0.25Ga1.75O3", "second": "beta-Ga2O3"}, "junction": "β-In₀.₂₅Ga₁.₇₅O₃/β-Ga₂O₃ on β-Al₀.₇₅In₀.₂₅GaO₃(010)", "structure": "β-gallia", "substrate": "β-Al₀.₇₅In₀.₂₅GaO₃", "face": "(010)", "method": {"program": "dft", "version": "0.2.0 for most permittivities and relaxations of superlattices", "settings": "PAW at 520 eV. Each layer is relaxed in r²SCAN as a strained bulk crystal. Its band edges are those of a dielectric-dependent hybrid, which is PBE0 with its share of exact exchange set once to the inverse of the layer's electronic permittivity in r²SCAN. r²SCAN adds the shifts from a finer k-mesh and from spin–orbit coupling. The potentials at the atoms of an r²SCAN superlattice line up the two layers, whose middles are held while the interfaces relax, and the barriers are the mean of its two interfaces'."}, "check_against_measurements": {"summary": "The barrier for electrons was compared with 10 measured junctions of β-(Al,Ga)₂O₃ on β-Ga₂O₃ (Bhuiyan et al., 2020, 2021 and 2023; Wakabayashi et al., 2018), each a valence offset from photoemission plus measured gaps, with up to 52% Al, which was rounded to eighths. Its mean error was 0.07 eV in a value and 0.12 eV in a change between two junctions, but nine of the ten come from one laboratory and are uncertain by 0.15 to 0.2 eV, and four are on (100), which isn't offered here since its calculated value depends by up to 0.2 eV on where the alloy's cell is cut. The barrier for holes, on which the type of alignment rests, failed its check, and the face's effect, alloys with In or more Al, other substrates and the gaps are unchecked.", "properties": {"barrier for electrons": {"bar": "met", "least_change_taken_as_resolved": "0.2 eV"}}, "failed": {"barrier for holes": "an error in a change of 0.133 eV, against a bar of 0.06 and 0.125 for predicting no change"}}, "warnings": "An alloy is one small ordered cell, the interfaces are undoped, and the atoms don't vibrate. Whether a layer could be grown, or would relax its strain, separate or take another structure, is untested.", "definitions": "The barrier for electrons is the second layer's conduction edge less the first's, and that for holes is the first's valence edge less the second's. Of the four methods, the last is the result, and the only one that the check against measurements speaks of. The substrate only sets the lattice in the plane. Strain is positive under tension, against a lattice that in an alloy is interpolated linearly between calculated ones.", "barriers_from_the_first_layer_into_the_second_eV": {"r²SCAN": {"electrons": 0.208, "holes": -0.037}, "HSE06": {"electrons": 0.22, "holes": -0.034}, "dielectric-dependent hybrid": {"electrons": 0.23, "holes": -0.02}, "that hybrid with spin–orbit coupling": {"electrons": 0.23, "holes": -0.021}}, "calculated_alignment": "between straddling and staggered, as one barrier is under 0.1 eV", "layers": [{"material": "β-In₀.₂₅Ga₁.₇₅O₃", "is_an_ordered_model_of_an_alloy": true, "strains_along_the_cell_vectors_in_the_plane_percent": [-1.21, -1.35], "principal_strains_in_the_plane_percent": [-1.41, -1.19], "strain_along_the_growth_percent": 0.89, "mean_bonds_A": {"In–O": 2.131, "Ga–O": 2.002, "Ga–O in tetrahedra": 1.84}, "electronic_permittivity_r2scan": 3.8, "share_of_exact_exchange": 0.263, "orbitals_of_the_edges_r2scan": {"valence": {"O 2p": 0.984, "Ga 3d": 0.011}, "conduction": {"O 2s": 0.313, "O 2p": 0.017, "In 5s": 0.104, "Ga 4s": 0.558, "Ga 4p": 0.007}}, "gap_eV": {"r²SCAN": 2.86, "HSE06": 3.993, "dielectric-dependent hybrid": 4.84, "that hybrid with spin–orbit coupling": 4.841}, "structure_before_relaxing_A": {"symbols": ["O", "O", "O", "O", "O", "O", "O", "O", "O", "O", "O", "O", "In", "Ga", "Ga", "Ga", "Ga", "Ga", "Ga", "Ga"], "cell": [[5.79, 0.0, 0.0], [-2.845791, 11.933369, 0.0], [0.0, 0.0, 3.110313]], "positions": [[0.167344, 1.969006, 0.0], [2.767448, 2.064473, 0.0], [0.076518, 5.918951, 0.0], [2.867691, 6.014418, 0.0], [0.176761, 9.868896, 0.0], [2.776865, 9.964363, 0.0], [4.290587, 0.047733, 1.555156], [1.599656, 3.902212, 1.555156], [4.19976, 3.997679, 1.555156], [-1.255551, 7.93569, 1.555156], [1.344553, 8.031157, 1.555156], [-1.346378, 11.885636, 1.555156], [3.004371, 4.057345, 0.0], [-0.060162, 7.876024, 0.0], [1.362733, 1.909339, 1.555156], [1.581476, 10.02403, 1.555156], [4.346929, 1.074003, 0.0], [-1.40272, 10.859366, 0.0], [0.020176, 4.892681, 1.555156], [2.924033, 7.040688, 1.555156]]}, "structure_after_relaxing_A": {"symbols": ["O", "O", "O", "O", "O", "O", "O", "O", "O", "O", "O", "O", "In", "Ga", "Ga", "Ga", "Ga", "Ga", "Ga", "Ga"], "cell": [[5.79, 0.0, 0.0], [-2.845791, 11.933369, 0.0], [0.0, 0.0, 3.113435]], "positions": [[0.127015, 1.851336, -0.0], [2.700373, 1.920582, -0.0], [0.121207, 5.982979, 0.0], [2.917779, 6.195144, 0.0], [0.18041, 9.886095, 0.0], [2.768353, 9.946341, -0.0], [4.282603, 0.005569, 1.556718], [1.505726, 3.837043, 1.556718], [4.364935, 3.972031, 1.556718], [-1.204676, 7.989321, 1.556718], [1.342751, 8.083759, 1.556718], [-1.394219, 11.82038, 1.556718], [2.998909, 4.07687, 0.0], [-0.032932, 7.91905, 0.0], [1.289533, 1.809584, 1.556718], [1.575054, 10.040787, 1.556718], [4.302573, 0.989665, -0.0], [-1.419101, 10.837299, -0.0], [0.059866, 4.989955, 1.556718], [2.95593, 7.179901, 1.556718]]}}, {"material": "β-Ga₂O₃", "is_an_ordered_model_of_an_alloy": false, "strains_along_the_cell_vectors_in_the_plane_percent": [-0.33, 0.11], "principal_strains_in_the_plane_percent": [-0.44, 0.4], "strain_along_the_growth_percent": -0.03, "mean_bonds_A": {"Ga–O": 1.997, "Ga–O in tetrahedra": 1.843}, "electronic_permittivity_r2scan": 3.77, "share_of_exact_exchange": 0.265, "orbitals_of_the_edges_r2scan": {"valence": {"O 2p": 0.986, "Ga 4p": 0.005, "Ga 3d": 0.007}, "conduction": {"O 2s": 0.319, "O 2p": 0.01, "Ga 4s": 0.66, "Ga 4p": 0.011}}, "gap_eV": {"r²SCAN": 3.032, "HSE06": 4.18, "dielectric-dependent hybrid": 5.05, "that hybrid with spin–orbit coupling": 5.05}, "structure_before_relaxing_A": {"symbols": ["O", "O", "O", "O", "O", "O", "O", "O", "O", "O", "O", "O", "Ga", "Ga", "Ga", "Ga", "Ga", "Ga", "Ga", "Ga"], "cell": [[5.79, 0.0, 0.0], [-2.845791, 11.933369, 0.0], [0.0, 0.0, 3.039416]], "positions": [[0.167344, 1.969006, 0.0], [2.767448, 2.064473, 0.0], [0.076518, 5.918951, 0.0], [2.867691, 6.014418, 0.0], [0.176761, 9.868896, 0.0], [2.776865, 9.964363, 0.0], [4.290587, 0.047733, 1.519708], [1.599656, 3.902212, 1.519708], [4.19976, 3.997679, 1.519708], [-1.255551, 7.93569, 1.519708], [1.344553, 8.031157, 1.519708], [-1.346378, 11.885636, 1.519708], [3.004371, 4.057345, 0.0], [-0.060162, 7.876024, 0.0], [1.362733, 1.909339, 1.519708], [1.581476, 10.02403, 1.519708], [4.346929, 1.074003, 0.0], [-1.40272, 10.859366, 0.0], [0.020176, 4.892681, 1.519708], [2.924033, 7.040688, 1.519708]]}, "structure_after_relaxing_A": {"symbols": ["O", "O", "O", "O", "O", "O", "O", "O", "O", "O", "O", "O", "Ga", "Ga", "Ga", "Ga", "Ga", "Ga", "Ga", "Ga"], "cell": [[5.79, 0.0, 0.0], [-2.845791, 11.933369, 0.0], [0.0, 0.0, 3.038035]], "positions": [[0.162086, 1.958641, 0.0], [2.771233, 2.069643, 0.0], [0.070101, 5.927325, 0.0], [2.874108, 6.006044, 0.0], [0.172976, 9.863726, 0.0], [2.782123, 9.974728, 0.0], [4.297003, 0.039359, 1.519018], [1.595871, 3.897042, 1.519018], [4.205018, 4.008044, 1.519018], [-1.260809, 7.925326, 1.519018], [1.348338, 8.036327, 1.519018], [-1.352794, 11.89401, 1.519018], [2.997761, 4.069268, 0.0], [-0.053552, 7.864101, -0.0], [1.369343, 1.897417, 1.519018], [1.574866, 10.035952, 1.519018], [4.347691, 1.07233, 0.0], [-1.403482, 10.861039, -0.0], [0.019413, 4.894355, 1.519018], [2.924796, 7.039014, 1.519018]]}}], "superlattice": {"thicknesses_A": {"β-Ga₂O₃": 10.6, "β-In₀.₂₅Ga₁.₇₅O₃": 10.9}, "atoms_held": [2, 5, 9, 12, 16, 19, 22, 25, 29, 32, 36, 39, 44, 47, 50, 53, 58, 61, 64, 67, 71, 74, 78, 81, 85, 88, 93, 96, 100, 103, 107, 110, 113, 116, 121, 124, 127, 130, 135, 138], "structure_before_relaxing_A": {"symbols": ["O", "O", "O", "O", "O", "O", "O", "O", "O", "O", "O", "O", "O", "O", "O", "O", "O", "O", "O", "O", "O", "O", "O", "O", "O", "O", "O", "O", "O", "O", "O", "O", "O", "O", "O", "O", "O", "O", "O", "O", "O", "O", "Ga", "Ga", "Ga", "Ga", "Ga", "Ga", "Ga", "Ga", "Ga", "Ga", "Ga", "Ga", "Ga", "Ga", "Ga", "Ga", "Ga", "Ga", "Ga", "Ga", "Ga", "Ga", "Ga", "Ga", "Ga", "Ga", "Ga", "Ga", "O", "O", "O", "O", "O", "O", "O", "O", "O", "O", "O", "O", "O", "O", "O", "O", "O", "O", "O", "O", "O", "O", "O", "O", "O", "O", "O", "O", "O", "O", "O", "O", "O", "O", "O", "O", "O", "O", "O", "O", "O", "O", "In", "In", "In", "Ga", "Ga", "Ga", "Ga", "Ga", "Ga", "Ga", "Ga", "Ga", "Ga", "Ga", "Ga", "Ga", "Ga", "Ga", "Ga", "Ga", "Ga", "Ga", "Ga", "Ga", "Ga", "Ga", "Ga", "Ga"], "cell": [[5.79, 0.0, 0.0], [-2.845791, 11.933369, 0.0], [0.0, 0.0, 21.530145]], "positions": [[0.162086, 1.958641, -0.0], [0.162086, 1.958641, 3.038035], [0.162086, 1.958641, 6.07607], [0.162086, 1.958641, 9.114105], [2.771233, 2.069643, 3.038035], [2.771233, 2.069643, 6.07607], [2.771233, 2.069643, 9.114105], [0.070101, 5.927325, -0.0], [0.070101, 5.927325, 3.038035], [0.070101, 5.927325, 6.07607], [0.070101, 5.927325, 9.114105], [2.874108, 6.006044, 3.038035], [2.874108, 6.006044, 6.07607], [2.874108, 6.006044, 9.114105], [0.172976, 9.863726, -0.0], [0.172976, 9.863726, 3.038035], [0.172976, 9.863726, 6.07607], [0.172976, 9.863726, 9.114105], [2.782123, 9.974728, 3.038035], [2.782123, 9.974728, 6.07607], [2.782123, 9.974728, 9.114105], [4.297003, 0.039359, 1.519018], [4.297003, 0.039359, 4.557053], [4.297003, 0.039359, 7.595088], [1.595871, 3.897042, 1.519018], [1.595871, 3.897042, 4.557053], [1.595871, 3.897042, 7.595088], [1.595871, 3.897042, 10.633123], [4.205018, 4.008044, 1.519018], [4.205018, 4.008044, 4.557053], [4.205018, 4.008044, 7.595088], [-1.260809, 7.925326, 1.519018], [-1.260809, 7.925326, 4.557053], [-1.260809, 7.925326, 7.595088], [-1.260809, 7.925326, 10.633123], [1.348338, 8.036327, 1.519018], [1.348338, 8.036327, 4.557053], [1.348338, 8.036327, 7.595088], [-1.352794, 11.89401, 1.519018], [-1.352794, 11.89401, 4.557053], [-1.352794, 11.89401, 7.595088], [-1.352794, 11.89401, 10.633123], [2.997761, 4.069268, -0.0], [2.997761, 4.069268, 3.038035], [2.997761, 4.069268, 6.07607], [2.997761, 4.069268, 9.114105], [-0.053552, 7.864101, 3.038035], [-0.053552, 7.864101, 6.07607], [-0.053552, 7.864101, 9.114105], [1.369343, 1.897417, 1.519018], [1.369343, 1.897417, 4.557053], [1.369343, 1.897417, 7.595088], [1.574866, 10.035952, 1.519018], [1.574866, 10.035952, 4.557053], [1.574866, 10.035952, 7.595088], [1.574866, 10.035952, 10.633123], [4.347691, 1.07233, -0.0], [4.347691, 1.07233, 3.038035], [4.347691, 1.07233, 6.07607], [4.347691, 1.07233, 9.114105], [-1.403482, 10.861039, 3.038035], [-1.403482, 10.861039, 6.07607], [-1.403482, 10.861039, 9.114105], [0.019413, 4.894355, 1.519018], [0.019413, 4.894355, 4.557053], [0.019413, 4.894355, 7.595088], [2.924796, 7.039014, 1.519018], [2.924796, 7.039014, 4.557053], [2.924796, 7.039014, 7.595088], [2.924796, 7.039014, 10.633123], [0.127015, 1.851336, 12.18984], [0.127015, 1.851336, 15.303275], [0.127015, 1.851336, 18.41671], [2.700373, 1.920582, 12.18984], [2.700373, 1.920582, 15.303275], [2.700373, 1.920582, 18.41671], [2.700373, 1.920582, -0.0], [0.121207, 5.982979, 12.18984], [0.121207, 5.982979, 15.303275], [0.121207, 5.982979, 18.41671], [2.917779, 6.195144, 12.18984], [2.917779, 6.195144, 15.303275], [2.917779, 6.195144, 18.41671], [2.917779, 6.195144, -0.0], [0.18041, 9.886095, 12.18984], [0.18041, 9.886095, 15.303275], [0.18041, 9.886095, 18.41671], [2.768353, 9.946341, 12.18984], [2.768353, 9.946341, 15.303275], [2.768353, 9.946341, 18.41671], [2.768353, 9.946341, -0.0], [4.282603, 0.005569, 10.633123], [4.282603, 0.005569, 13.746558], [4.282603, 0.005569, 16.859993], [4.282603, 0.005569, 19.973428], [1.505726, 3.837043, 13.746558], [1.505726, 3.837043, 16.859993], [1.505726, 3.837043, 19.973428], [4.364935, 3.972031, 10.633123], [4.364935, 3.972031, 13.746558], [4.364935, 3.972031, 16.859993], [4.364935, 3.972031, 19.973428], [-1.204676, 7.989321, 13.746558], [-1.204676, 7.989321, 16.859993], [-1.204676, 7.989321, 19.973428], [1.342751, 8.083759, 10.633123], [1.342751, 8.083759, 13.746558], [1.342751, 8.083759, 16.859993], [1.342751, 8.083759, 19.973428], [-1.394219, 11.82038, 13.746558], [-1.394219, 11.82038, 16.859993], [-1.394219, 11.82038, 19.973428], [2.998909, 4.07687, 12.18984], [2.998909, 4.07687, 15.303275], [2.998909, 4.07687, 18.41671], [-0.032932, 7.91905, 12.18984], [-0.032932, 7.91905, 15.303275], [-0.032932, 7.91905, 18.41671], [-0.032932, 7.91905, -0.0], [1.289533, 1.809584, 10.633123], [1.289533, 1.809584, 13.746558], [1.289533, 1.809584, 16.859993], [1.289533, 1.809584, 19.973428], [1.575054, 10.040787, 13.746558], [1.575054, 10.040787, 16.859993], [1.575054, 10.040787, 19.973428], [4.302573, 0.989665, 12.18984], [4.302573, 0.989665, 15.303275], [4.302573, 0.989665, 18.41671], [-1.419101, 10.837299, 12.18984], [-1.419101, 10.837299, 15.303275], [-1.419101, 10.837299, 18.41671], [-1.419101, 10.837299, -0.0], [0.059866, 4.989955, 10.633123], [0.059866, 4.989955, 13.746558], [0.059866, 4.989955, 16.859993], [0.059866, 4.989955, 19.973428], [2.95593, 7.179901, 13.746558], [2.95593, 7.179901, 16.859993], [2.95593, 7.179901, 19.973428]]}, "structure_after_relaxing_A": {"symbols": ["O", "O", "O", "O", "O", "O", "O", "O", "O", "O", "O", "O", "O", "O", "O", "O", "O", "O", "O", "O", "O", "O", "O", "O", "O", "O", "O", "O", "O", "O", "O", "O", "O", "O", "O", "O", "O", "O", "O", "O", "O", "O", "Ga", "Ga", "Ga", "Ga", "Ga", "Ga", "Ga", "Ga", "Ga", "Ga", "Ga", "Ga", "Ga", "Ga", "Ga", "Ga", "Ga", "Ga", "Ga", "Ga", "Ga", "Ga", "Ga", "Ga", "Ga", "Ga", "Ga", "Ga", "O", "O", "O", "O", "O", "O", "O", "O", "O", "O", "O", "O", "O", "O", "O", "O", "O", "O", "O", "O", "O", "O", "O", "O", "O", "O", "O", "O", "O", "O", "O", "O", "O", "O", "O", "O", "O", "O", "O", "O", "O", "O", "In", "In", "In", "Ga", "Ga", "Ga", "Ga", "Ga", "Ga", "Ga", "Ga", "Ga", "Ga", "Ga", "Ga", "Ga", "Ga", "Ga", "Ga", "Ga", "Ga", "Ga", "Ga", "Ga", "Ga", "Ga", "Ga", "Ga"], "cell": [[5.79, 0.0, 0.0], [-2.845791, 11.933369, 0.0], [0.0, 0.0, 21.530145]], "positions": [[0.161786, 1.902057, -0.022717], [0.166266, 1.947486, 3.027221], [0.162086, 1.958641, 6.07607], [0.161106, 1.908453, 9.117755], [2.771898, 2.068186, 3.02829], [2.771233, 2.069643, 6.07607], [2.762592, 2.052539, 9.116985], [0.090706, 5.962497, -0.003527], [0.071384, 5.929595, 3.035934], [0.070101, 5.927325, 6.07607], [0.092784, 5.965582, 9.099893], [2.871387, 6.010996, 3.027685], [2.874108, 6.006044, 6.07607], [2.883732, 6.024397, 9.14363], [0.172673, 9.868079, -0.018614], [0.17171, 9.861572, 3.0335], [0.172976, 9.863726, 6.07607], [0.174327, 9.870943, 9.114528], [2.779097, 9.97989, 3.031115], [2.782123, 9.974728, 6.07607], [2.77683, 9.962492, 9.128117], [4.292216, 0.033634, 1.504047], [4.297003, 0.039359, 4.557053], [4.294676, 0.035613, 7.594909], [1.589668, 3.895582, 1.508563], [1.595871, 3.897042, 4.557053], [1.593086, 3.89644, 7.592703], [1.554758, 3.86681, 10.555732], [4.203327, 4.02287, 1.529734], [4.205018, 4.008044, 4.557053], [4.208705, 4.015289, 7.575602], [-1.262587, 7.926536, 1.505773], [-1.260809, 7.925326, 4.557053], [-1.263856, 7.930768, 7.595208], [-1.234967, 7.956178, 10.650374], [1.350623, 8.042016, 1.50713], [1.348338, 8.036327, 4.557053], [1.350993, 8.041191, 7.593707], [-1.352896, 11.878578, 1.500441], [-1.352794, 11.89401, 4.557053], [-1.354673, 11.881532, 7.601611], [-1.373184, 11.855294, 10.66176], [2.991923, 4.064485, 0.0242], [2.996803, 4.069479, 3.04253], [2.997761, 4.069268, 6.07607], [2.992341, 4.064118, 9.072954], [-0.056148, 7.867204, 3.031988], [-0.053552, 7.864101, 6.07607], [-0.050001, 7.890087, 9.112338], [1.366055, 1.882056, 1.499176], [1.369343, 1.897417, 4.557053], [1.36586, 1.881567, 7.601864], [1.577502, 10.035435, 1.503478], [1.574866, 10.035952, 4.557053], [1.576788, 10.037452, 7.59757], [1.574052, 10.036895, 10.659517], [4.3314, 1.052199, -0.029976], [4.347671, 1.064803, 3.027804], [4.347691, 1.07233, 6.07607], [4.332928, 1.055713, 9.125491], [-1.403373, 10.861911, 3.031557], [-1.403482, 10.861039, 6.07607], [-1.410867, 10.851023, 9.12536], [0.018301, 4.908815, 1.507652], [0.019413, 4.894355, 4.557053], [0.020223, 4.904647, 7.598338], [2.923373, 7.035615, 1.497064], [2.924796, 7.039014, 4.557053], [2.924259, 7.038006, 7.602792], [2.937719, 7.107524, 10.642577], [0.130528, 1.897132, 12.192847], [0.127015, 1.851336, 15.303275], [0.128703, 1.887833, 18.422673], [2.711772, 1.933082, 12.197336], [2.700373, 1.920582, 15.303275], [2.71018, 1.930043, 18.413457], [2.763173, 2.054005, -0.022066], [0.091533, 5.941919, 12.174948], [0.121207, 5.982979, 15.303275], [0.090439, 5.943593, 18.441686], [2.899775, 6.176034, 12.221314], [2.917779, 6.195144, 15.303275], [2.899513, 6.17401, 18.393493], [2.880285, 6.024331, -0.048178], [0.177549, 9.875937, 12.188803], [0.18041, 9.886095, 15.303275], [0.176512, 9.87417, 18.427884], [2.77163, 9.957302, 12.203432], [2.768353, 9.946341, 15.303275], [2.767453, 9.960954, 18.413721], [2.775376, 9.964742, -0.031809], [4.289905, 0.020599, 10.648966], [4.285242, 0.006707, 13.747421], [4.282603, 0.005569, 16.859993], [4.286231, 0.01923, 19.97262], [1.516676, 3.839083, 13.735633], [1.505726, 3.837043, 16.859993], [1.553188, 3.864703, 20.058518], [4.284309, 3.987414, 10.494643], [4.360691, 3.964377, 13.732797], [4.364935, 3.972031, 16.859993], [4.27692, 3.993939, 20.120131], [-1.203676, 7.984784, 13.746627], [-1.204676, 7.989321, 16.859993], [-1.23531, 7.951799, 19.969728], [1.343551, 8.059212, 10.649255], [1.338395, 8.079613, 13.745702], [1.342751, 8.083759, 16.859993], [1.344518, 8.058358, 19.970469], [-1.391949, 11.831478, 13.752397], [-1.394219, 11.82038, 16.859993], [-1.373057, 11.853684, 19.960403], [3.015201, 4.07827, 12.150808], [2.998909, 4.07687, 15.303275], [3.014025, 4.072989, 18.453276], [-0.040501, 7.89255, 12.187826], [-0.032932, 7.91905, 15.303275], [-0.041698, 7.894554, 18.427299], [-0.051798, 7.887457, -0.016757], [1.330686, 1.851657, 10.654562], [1.296223, 1.824736, 13.753099], [1.289533, 1.809584, 16.859993], [1.327973, 1.851304, 19.967156], [1.572761, 10.037436, 13.74836], [1.575054, 10.040787, 16.859993], [1.573984, 10.03428, 19.963558], [4.319784, 1.002089, 12.201155], [4.302573, 0.989665, 15.303275], [4.316537, 0.993514, 18.414563], [-1.412881, 10.844287, 12.201113], [-1.419101, 10.837299, 15.303275], [-1.414218, 10.841646, 18.419103], [-1.411052, 10.852818, -0.027838], [0.040677, 4.938817, 10.615993], [0.061759, 4.977858, 13.7494], [0.059866, 4.989955, 16.859993], [0.03877, 4.939006, 20.005289], [2.954424, 7.18067, 13.755347], [2.95593, 7.179901, 16.859993], [2.937226, 7.100957, 19.977787]]}}, "run_times": ["r²SCAN relaxation of a strained layer in the DFT code, 2 runs (20 atoms): 23 to 61 s each on 16 vCPUs (AMD EPYC, Intel Xeon).", "r²SCAN bands and permittivity of a strained layer in the DFT code, 2 runs (20 atoms): 98 s each on 16 vCPUs (AMD EPYC).", "r²SCAN, HSE06, dielectric-dependent hybrid and spin–orbit levels of a strained layer in the DFT code, 2 runs (20 atoms): 82 to 137 s each on 16 vCPUs (AMD EPYC, Intel Xeon).", "r²SCAN relaxation of the superlattice (140 atoms): 100 s on 16 vCPUs (AMD EPYC)."]}